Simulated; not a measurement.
{"formula": "CeYBr5", "space_group": "P2_1/m", "property": "magnetic ordering temperature, exchange couplings and magnons", "method": {"name": "r²SCAN+rVV10 fit to collinear orders' energies, with a classical Monte Carlo", "program": "The DFT code and UppASD 6.0.2", "known_error": "Our tests had too few crystals with such spins to give its error."}, "notes": ["These values belong to the calculated collinear order, which may well not be the real one, and another order would have others.", "The couplings are from the energies of collinear orders, with the relaxed crystal held. 14 runs were made, in cells of up to 28 atoms. The k-meshes have 24 to 48 points. The order's distortion, which is averaged out of the structure, is left out of these runs too. It lowers the calculated order, so the model can understate that order's stability and its ordering temperature.", "The Curie–Weiss temperature is much rougher than an ordering temperature, and can have the wrong sign where couplings compete.", "With the same couplings, quantum spins S would have mean-field and Curie–Weiss temperatures (S + 1)/S times as large as these classical ones.", "The remaining notes are on the crystal's structure and ground state.", "r²SCAN leaves the 4f electron of trivalent Ce at the Fermi level, which can make an insulator a metal. A partly filled 4f shell has several states in r²SCAN, and a calculation can end in one that is up to 0.1 eV per atom above the lowest.", "Beside the open 4f shell of trivalent Ce, Eu or Yb, the gap in r²SCAN+rVV10 usually opens at the 4f levels, and was 4 to 8 times too narrow in our tests on five oxides.", "r²SCAN+rVV10 can choose the wrong magnetic order, or give one to a crystal that really has none."], "caution": "Some of these results are doubtful; see the notes after them.", "structure": {"cell": {"a": 7.733, "b": 4.109, "c": 13.222, "beta": 88.99}, "sites": [["Ce", "2e", 0.0684, 0.25, 0.164], ["Y", "2e", 0.5789, 0.25, 0.655], ["Br", "2e", 0.1624, 0.25, 0.9314], ["Br", "2e", 0.3137, 0.25, 0.4883], ["Br", "2e", 0.6584, 0.25, 0.2809], ["Br", "2e", 0.644, 0.25, 0.8694], ["Br", "2e", 0.9505, 0.25, 0.6676]], "relaxed_in": "r²SCAN+rVV10", "starting_structure": "a calculated one from the Alexandria database"}, "values": {"curie_temperature_K": null}, "ground_state": {"method": "r²SCAN+rVV10", "program": "dft", "energy_above_hull_meV_per_atom": 0, "magnetic_order": "ferromagnetic", "kind_of_order_is_decided_in_this_method": false}, "notes_on_the_results": {"notes": ["Those differ slightly, which adds to the error of any difference between the runs, and can by itself fail a check.", "The fit is too poor for any of the figures below to be given as a value. Such a misfit comes from couplings of more than two spins, from orbitals that are filled differently in different orders, or from longer couplings than could be fitted.", "They are fitted to E = −Σ J e·e over pairs of unit vectors, so a positive J favours parallel spins. There are 5 couplings, out to 9.2 Å, which take in those of longer bonds. Of the couplings, 3 are too small to tell from none, and taken as none. The fit has no separate term for 2 bonds within that reach, the shortest at 7.62 Å, so their couplings are either missing or taken in by others. The model lacks a coupling between spins two steps apart along a row of neighbours, at 8.2 Å, which no order in a merely doubled cell can show. The fit misses the energies by 0.41 meV per spin, where those energies span 5.9 meV per spin. The spins are Ce 2.0 μB, by the orders' net moments. Spin–orbit coupling is left out, and the functional describes the f moments of Ce badly, so what follows may be far from the truth.", "The chief couplings in meV, each with the first atom's number of such neighbours: Ce–Ce −1.87 (2 at 4.11 Å), +0.74 (2 at 7.73 Å).", "All of one atom's couplings add up to: Ce −2.26 meV.", "Cooled in UppASD, the model ends in a spiral or canted state, 3.7 meV per spin below this order. In that state the Ce–Ce pairs at 4.11 Å that are parallel in this order have a mean cosine of −1.00.", "In a classical Monte Carlo (UppASD) the cooled state orders at 8.0 K, against 20 K in mean field. That state isn't the collinear order that was calculated. In one direction its order has next to no stiffness, since its layers or chains are hardly coupled or since couplings cancel, and a lone layer or chain of such spins never quite orders. So the Monte Carlo's figure is only an estimate: the temperature at which the order spreads across the finite sample that was simulated, or across one of its layers. Whether and where the real crystal orders would depend on its anisotropy and on quantum fluctuations, which are left out. The Curie–Weiss temperature is −8.7 K for these classical spins.", "The remaining notes are on the crystal's structure and ground state.", "The crystal's strongest bonds, judged by their lengths, formed layers before its relaxation, and now form a three-dimensional network.", "The magnetic order is undecided, since the lowest states are too close to rank with confidence.", "A distortion to a lower symmetry shifts atoms by up to 0.02 Å, which is averaged out in the structure that is given."]}, "run_times": {"this_property": ["r²SCAN+rVV10 single point, 12 runs (spin-polarised): from 69 s (14 atoms, 48 k-points) to 6.4 min (28 atoms, 32 k-points) on 16 vCPUs, summing to 34 min.", "r²SCAN+rVV10 single point, 2 runs (28 atoms, 24 k-points, spin-polarised): 63 s to 1.8 min each on 16 vCPUs (Intel Xeon).", "UppASD, classical Heisenberg Monte Carlo temperature scan with the model's ground state (4 spins and 8 couplings per cell, supercells of some thousands of spins): 88 s on 16 vCPUs (AMD EPYC).", "Together these used 10 vCPU-hours."]}}